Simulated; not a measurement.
{"material": "amorphous Sc₀.₈Hf₀.₂O₁.₆ on GaN", "family": "amorphous insulators on GaN and silicon carbide", "design": {"channel": "GaN", "host": "Sc", "guest": "Hf", "share": 0.2, "nitrogen": 0}, "what": "one periodic stack of amorphous Sc₀.₈Hf₀.₂O₁.₆ and GaN(0001), with two interfaces", "formula": "Ga120Hf8Sc32H18N120O73", "method": "Quenched from the melt with the learned potential PET-MAD, and partly relaxed in r²SCAN with the channel's inner planes held. The barriers use this stack's line-up, HSE06 edges for the channel, and dielectric-dependent PBE0 edges for the vibrating glass. The channel is two mirrored halves, whose backs are capped with hydrogen and face each other across a gap.", "check_against_measurements": {"summary": "Barriers for holes were compared with 18 photoemission values from three groups, mostly of simple oxides on GaN. A change of insulator within one group's values was 0.63 eV off, against 1.03 eV for predicting no change, but among the metal oxides alone it was hardly better than predicting no change. Barriers for electrons failed the same check (1.6 eV off, no better than no change), and oxynitrides, the interface's own dipole and the other properties are unchecked.", "properties": {"barrier for holes": {"bar": "missed, with an error in a change of 0.63 eV, where 0.5 was allowed and predicting no change gives 1.03", "least_change_taken_as_resolved": "0.65 eV"}}, "failed": {"barrier for electrons": "an error in a change of 1.63 eV, against a bar of 0.50 and 1.60 for predicting no change"}}, "known_limit": "Against 12 measured cases on GaN and SiC, ten of this method's conduction edges were within about 0.8 eV, as often high as low. MgO's was about 3 eV too low, and that of an oxide of Al and Ti 1.5 eV too high. So a change in the barrier for electrons between insulators was no better than predicting none.", "caveats": ["By our own rule, a cell is partly crystallised if its cations' strongest Bragg peak is over half a perfect crystal's. Glassy ones have 0.15 to 0.4 of it, and some lie between.", "The hybrid's gaps of these glasses can miss those of real films by about 2 eV either way. Silica's is 9.9 eV against a measured 8.9 (Afanas'ev and Stesmans, 2000), and MgO's barriers on GaN are 2.3 eV for holes and 0.1 for electrons, against a measured 1.2 and 2.8 (Supardan and colleagues, 2019)."], "quench_ps": 13.8, "partly_crystallised": false, "strongest_bragg_peak_of_the_cations": 0.354, "barriers_ev": {"electrons": 1.792, "holes": 1.029}, "r2scan_gap_at_one_k_point_ev": 2.355, "largest_force_left_ev_angstrom": 0.075, "structure_from_learned_potential": {"lattice_angstrom": [[9.567, 5.524, 0.0], [-9.567, 5.524, 0.0], [0.0, 0.0, 44.095]], "sites_fractional": [["Ga", 0.0027, 0.5046, 0.6343], ["Ga", 0.1685, 0.8438, 0.6354], ["Ga", 0.0023, 0.0063, 0.6358], ["Ga", 0.1663, 0.3355, 0.6374], ["Ga", 0.338, 0.6722, 0.6353], ["Ga", 0.3356, 0.1706, 0.6383], ["Ga", 0.501, 0.5046, 0.637], ["Ga", 0.6651, 0.8353, 0.636], ["Ga", 0.5015, 0.0033, 0.6367], ["Ga", 0.666, 0.3345, 0.6351], ["Ga", 0.8334, 0.6694, 0.6351], ["Ga", 0.8359, 0.1705, 0.6366], ["N", 0.1702, 0.6745, 0.622], ["N", 0.3359, 0.0067, 0.6215], ["N", 0.1695, 0.1701, 0.6222], ["N", 0.3332, 0.502, 0.6223], ["N", 0.5023, 0.8381, 0.6211], ["N", 0.4999, 0.3369, 0.6223], ["N", 0.6658, 0.6688, 0.6213], ["N", 0.8336, 0.0027, 0.6222], ["N", 0.6699, 0.17, 0.6215], ["N", 0.8335, 0.5028, 0.6214], ["N", 0.9992, 0.8376, 0.6215], ["N", 0.0027, 0.337, 0.6213], ["Ga", 0.1676, 0.668, 0.5774], ["Ga", 0.3341, 0.0015, 0.5776], ["Ga", 0.1676, 0.1672, 0.5778], ["Ga", 0.3332, 0.4997, 0.5778], ["Ga", 0.5005, 0.8343, 0.5772], ["Ga", 0.4994, 0.3335, 0.5778], ["Ga", 0.6661, 0.6667, 0.5773], ["Ga", 0.8334, 0.0005, 0.5776], ["Ga", 0.6672, 0.1668, 0.5775], ["Ga", 0.8331, 0.5002, 0.5771], ["Ga", 0.9999, 0.8338, 0.5772], ["Ga", 0.0005, 0.3333, 0.5773], ["N", 0.0, 0.5, 0.5629], ["N", 0.1667, 0.8333, 0.5629], ["N", 0.0, 0.0, 0.5629], ["N", 0.1667, 0.3333, 0.5629], ["N", 0.3333, 0.6667, 0.5629], ["N", 0.3333, 0.1667, 0.5629], ["N", 0.5, 0.5, 0.5629], ["N", 0.6667, 0.8333, 0.5629], ["N", 0.5, 0.0, 0.5629], ["N", 0.6667, 0.3333, 0.5629], ["N", 0.8333, 0.6667, 0.5629], ["N", 0.8333, 0.1667, 0.5629], ["Ga", 0.0, 0.5, 0.5185], ["Ga", 0.1667, 0.8333, 0.5185], ["Ga", 0.0, 0.0, 0.5185], ["Ga", 0.1667, 0.3333, 0.5185], ["Ga", 0.3333, 0.6667, 0.5185], ["Ga", 0.3333, 0.1667, 0.5185], ["Ga", 0.5, 0.5, 0.5185], ["Ga", 0.6667, 0.8333, 0.5185], ["Ga", 0.5, 0.0, 0.5185], ["Ga", 0.6667, 0.3333, 0.5185], ["Ga", 0.8333, 0.6667, 0.5185], ["Ga", 0.8333, 0.1667, 0.5185], ["N", 0.1667, 0.6667, 0.504], ["N", 0.3333, 1.0, 0.504], ["N", 0.1667, 0.1667, 0.504], ["N", 0.3333, 0.5, 0.504], ["N", 0.5, 0.8333, 0.504], ["N", 0.5, 0.3333, 0.504], ["N", 0.6667, 0.6667, 0.504], ["N", 0.8333, 1.0, 0.504], ["N", 0.6667, 0.1667, 0.504], ["N", 0.8333, 0.5, 0.504], ["N", 0.0, 0.8333, 0.504], ["N", 1.0, 0.3333, 0.504], ["Ga", 0.1667, 0.6667, 0.4596], ["Ga", 0.3333, 1.0, 0.4596], ["Ga", 0.1667, 0.1667, 0.4596], ["Ga", 0.3333, 0.5, 0.4596], ["Ga", 0.5, 0.8333, 0.4596], ["Ga", 0.5, 0.3333, 0.4596], ["Ga", 0.6667, 0.6667, 0.4596], ["Ga", 0.8333, 1.0, 0.4596], ["Ga", 0.6667, 0.1667, 0.4596], ["Ga", 0.8333, 0.5, 0.4596], ["Ga", 0.0, 0.8333, 0.4596], ["Ga", 1.0, 0.3333, 0.4596], ["N", 0.0, 0.5, 0.4451], ["N", 0.1667, 0.8333, 0.4451], ["N", 0.0, 0.0, 0.4451], ["N", 0.1667, 0.3333, 0.4451], ["N", 0.3333, 0.6667, 0.4451], ["N", 0.3333, 0.1667, 0.4451], ["N", 0.5, 0.5, 0.4451], ["N", 0.6667, 0.8333, 0.4451], ["N", 0.5, 0.0, 0.4451], ["N", 0.6667, 0.3333, 0.4451], ["N", 0.8333, 0.6667, 0.4451], ["N", 0.8333, 0.1667, 0.4451], ["Ga", 0.0, 0.5, 0.4007], ["Ga", 0.1667, 0.8333, 0.4007], ["Ga", 0.0, 0.0, 0.4007], ["Ga", 0.1667, 0.3333, 0.4007], ["Ga", 0.3333, 0.6667, 0.4007], ["Ga", 0.3333, 0.1667, 0.4007], ["Ga", 0.5, 0.5, 0.4007], ["Ga", 0.6667, 0.8333, 0.4007], ["Ga", 0.5, 0.0, 0.4007], ["Ga", 0.6667, 0.3333, 0.4007], ["Ga", 0.8333, 0.6667, 0.4007], ["Ga", 0.8333, 0.1667, 0.4007], ["N", 0.1667, 0.6667, 0.3862], ["N", 0.3333, 1.0, 0.3862], ["N", 0.1667, 0.1667, 0.3862], ["N", 0.3333, 0.5, 0.3862], ["N", 0.5, 0.8333, 0.3862], ["N", 0.5, 0.3333, 0.3862], ["N", 0.6667, 0.6667, 0.3862], ["N", 0.8333, 1.0, 0.3862], ["N", 0.6667, 0.1667, 0.3862], ["N", 0.8333, 0.5, 0.3862], ["N", 0.0, 0.8333, 0.3862], ["N", 1.0, 0.3333, 0.3862], ["H", 0.3333, 1.0, 0.363], ["H", 0.1667, 0.1667, 0.363], ["H", 0.3333, 0.5, 0.363], ["H", 0.5, 0.8333, 0.363], ["H", 0.6667, 0.6667, 0.363], ["H", 0.6667, 0.1667, 0.363], ["H", 0.8333, 0.5, 0.363], ["H", 0.0, 0.8333, 0.363], ["H", 1.0, 0.3333, 0.363], ["Ga", 0.9965, 0.5006, 0.0008], ["Ga", 0.163, 0.8327, 0.9998], ["Ga", 0.9919, 0.9964, 0.0002], ["Ga", 0.1666, 0.3339, 0.0018], ["Ga", 0.3281, 0.6651, 0.0031], ["Ga", 0.3271, 0.1639, 0.0005], ["Ga", 0.4975, 0.4994, 0.9997], ["Ga", 0.6621, 0.8349, 0.0003], ["Ga", 0.4938, 0.996, 0.0003], ["Ga", 0.6599, 0.3295, 0.9992], ["Ga", 0.8276, 0.6643, 0.9999], ["Ga", 0.8311, 0.166, 0.0008], ["N", 0.1608, 0.6658, 0.0154], ["N", 0.329, 0.9978, 0.0149], ["N", 0.1602, 0.1636, 0.0146], ["N", 0.3333, 0.5, 0.0155], ["N", 0.496, 0.8325, 0.0154], ["N", 0.4949, 0.3317, 0.0144], ["N", 0.6631, 0.6671, 0.0142], ["N", 0.8295, 0.0003, 0.0154], ["N", 0.6623, 0.1646, 0.0139], ["N", 0.8271, 0.4967, 0.0139], ["N", 0.9951, 0.8303, 0.0143], ["N", 0.9974, 0.334, 0.0147], ["Ga", 0.1656, 0.6667, 0.0594], ["Ga", 0.3327, 0.9994, 0.0589], ["Ga", 0.166, 0.166, 0.0589], ["Ga", 0.3341, 0.5, 0.0595], ["Ga", 0.5003, 0.8339, 0.0593], ["Ga", 0.4995, 0.3333, 0.0587], ["Ga", 0.6663, 0.6668, 0.0587], ["Ga", 0.8333, 0.0002, 0.0592], ["Ga", 0.666, 0.1665, 0.0586], ["Ga", 0.8324, 0.4995, 0.0586], ["Ga", 0.9996, 0.8329, 0.0587], ["Ga", 0.9997, 0.3334, 0.0591], ["N", 0.0, 0.5, 0.0734], ["N", 0.1667, 0.8333, 0.0734], ["N", 0.0, 0.0, 0.0734], ["N", 0.1667, 0.3333, 0.0734], ["N", 0.3333, 0.6667, 0.0734], ["N", 0.3333, 0.1667, 0.0734], ["N", 0.5, 0.5, 0.0734], ["N", 0.6667, 0.8333, 0.0734], ["N", 0.5, 0.0, 0.0734], ["N", 0.6667, 0.3333, 0.0734], ["N", 0.8333, 0.6667, 0.0734], ["N", 0.8333, 0.1667, 0.0734], ["Ga", 0.0, 0.5, 0.1178], ["Ga", 0.1667, 0.8333, 0.1178], ["Ga", 0.0, 0.0, 0.1178], ["Ga", 0.1667, 0.3333, 0.1178], ["Ga", 0.3333, 0.6667, 0.1178], ["Ga", 0.3333, 0.1667, 0.1178], ["Ga", 0.5, 0.5, 0.1178], ["Ga", 0.6667, 0.8333, 0.1178], ["Ga", 0.5, 0.0, 0.1178], ["Ga", 0.6667, 0.3333, 0.1178], ["Ga", 0.8333, 0.6667, 0.1178], ["Ga", 0.8333, 0.1667, 0.1178], ["N", 0.1667, 0.6667, 0.1323], ["N", 0.3333, 1.0, 0.1323], ["N", 0.1667, 0.1667, 0.1323], ["N", 0.3333, 0.5, 0.1323], ["N", 0.5, 0.8333, 0.1323], ["N", 0.5, 0.3333, 0.1323], ["N", 0.6667, 0.6667, 0.1323], ["N", 0.8333, 1.0, 0.1323], ["N", 0.6667, 0.1667, 0.1323], ["N", 0.8333, 0.5, 0.1323], ["N", 0.0, 0.8333, 0.1323], ["N", 1.0, 0.3333, 0.1323], ["Ga", 0.1667, 0.6667, 0.1767], ["Ga", 0.3333, 1.0, 0.1767], ["Ga", 0.1667, 0.1667, 0.1767], ["Ga", 0.3333, 0.5, 0.1767], ["Ga", 0.5, 0.8333, 0.1767], ["Ga", 0.5, 0.3333, 0.1767], ["Ga", 0.6667, 0.6667, 0.1767], ["Ga", 0.8333, 1.0, 0.1767], ["Ga", 0.6667, 0.1667, 0.1767], ["Ga", 0.8333, 0.5, 0.1767], ["Ga", 0.0, 0.8333, 0.1767], ["Ga", 1.0, 0.3333, 0.1767], ["N", 0.0, 0.5, 0.1912], ["N", 0.1667, 0.8333, 0.1912], ["N", 0.0, 0.0, 0.1912], ["N", 0.1667, 0.3333, 0.1912], ["N", 0.3333, 0.6667, 0.1912], ["N", 0.3333, 0.1667, 0.1912], ["N", 0.5, 0.5, 0.1912], ["N", 0.6667, 0.8333, 0.1912], ["N", 0.5, 0.0, 0.1912], ["N", 0.6667, 0.3333, 0.1912], ["N", 0.8333, 0.6667, 0.1912], ["N", 0.8333, 0.1667, 0.1912], ["Ga", 0.0, 0.5, 0.2356], ["Ga", 0.1667, 0.8333, 0.2356], ["Ga", 0.0, 0.0, 0.2356], ["Ga", 0.1667, 0.3333, 0.2356], ["Ga", 0.3333, 0.6667, 0.2356], ["Ga", 0.3333, 0.1667, 0.2356], ["Ga", 0.5, 0.5, 0.2356], ["Ga", 0.6667, 0.8333, 0.2356], ["Ga", 0.5, 0.0, 0.2356], ["Ga", 0.6667, 0.3333, 0.2356], ["Ga", 0.8333, 0.6667, 0.2356], ["Ga", 0.8333, 0.1667, 0.2356], ["N", 0.1667, 0.6667, 0.2501], ["N", 0.3333, 1.0, 0.2501], ["N", 0.1667, 0.1667, 0.2501], ["N", 0.3333, 0.5, 0.2501], ["N", 0.5, 0.8333, 0.2501], ["N", 0.5, 0.3333, 0.2501], ["N", 0.6667, 0.6667, 0.2501], ["N", 0.8333, 1.0, 0.2501], ["N", 0.6667, 0.1667, 0.2501], ["N", 0.8333, 0.5, 0.2501], ["N", 0.0, 0.8333, 0.2501], ["N", 1.0, 0.3333, 0.2501], ["H", 0.3333, 1.0, 0.2732], ["H", 0.1667, 0.1667, 0.2732], ["H", 0.3333, 0.5, 0.2732], ["H", 0.5, 0.8333, 0.2732], ["H", 0.6667, 0.6667, 0.2732], ["H", 0.6667, 0.1667, 0.2732], ["H", 0.8333, 0.5, 0.2732], ["H", 0.0, 0.8333, 0.2732], ["H", 1.0, 0.3333, 0.2732], ["O", 0.0034, 0.7551, 0.8422], ["Sc", 0.6874, 0.0235, 0.9319], ["Sc", 0.1418, 0.0347, 0.9321], ["O", 0.864, 0.1958, 0.678], ["Sc", 0.4723, 0.1493, 0.9329], ["O", 0.6331, 0.32, 0.9572], ["O", 0.177, 0.3566, 0.9603], ["Sc", 0.0275, 0.2177, 0.792], ["O", 0.6602, 0.8223, 0.6782], ["O", 0.1785, 0.0313, 0.8528], ["O", 0.2821, 0.3428, 0.8536], ["O", 0.8344, 0.9977, 0.7314], ["Hf", 0.3169, 0.2043, 0.8754], ["Sc", 0.1697, 0.0054, 0.7069], ["Sc", 0.5998, 0.7681, 0.8758], ["O", 0.5247, 0.6201, 0.7898], ["O", 0.7888, 0.4982, 0.8433], ["Sc", 0.5013, 0.0309, 0.8615], ["O", 0.5101, 0.9659, 0.7882], ["O", 0.3368, 0.5245, 0.7286], ["O", 0.4165, 0.7112, 0.9058], ["O", 0.9749, 0.9733, 0.9586], ["Sc", 0.6719, 0.0186, 0.7531], ["Sc", 0.3267, 0.8088, 0.9339], ["O", 0.2067, 0.3918, 0.7883], ["O", 0.1848, 0.4529, 0.9066], ["O", 0.712, 0.2175, 0.8433], ["Sc", 0.3716, 0.4646, 0.8156], ["O", 0.6673, 0.3378, 0.6778], ["O", 0.2952, 0.0249, 0.9052], ["O", 0.5051, 0.0183, 0.6772], ["Sc", 0.2548, 0.6359, 0.8721], ["O", 0.3188, 0.7027, 0.7872], ["O", 0.061, 0.4712, 0.857], ["O", 0.5693, 0.0715, 0.9039], ["Sc", 0.8339, 0.3545, 0.7612], ["O", 0.5009, 0.504, 0.957], ["O", 0.7159, 0.7361, 0.8481], ["O", 0.6736, 0.8596, 0.9591], ["O", 0.7323, 0.4262, 0.7872], ["Hf", 0.9324, 0.6167, 0.8043], ["O", 0.117, 0.7897, 0.7888], ["O", 0.9791, 0.8204, 0.9063], ["O", 0.342, 0.0339, 0.734], ["O", 0.16, 0.8183, 0.9578], ["O", 0.0263, 0.0347, 0.7893], ["Sc", 0.0009, 0.1894, 0.707], ["Hf", 0.6442, 0.4792, 0.9298], ["O", 0.1961, 0.1883, 0.7323], ["Sc", 0.8523, 0.357, 0.6983], ["O", 0.3197, 0.663, 0.9613], ["Sc", 0.1257, 0.9523, 0.8119], ["Sc", 0.3331, 0.3585, 0.7049], ["O", 0.7465, 0.9262, 0.9032], ["O", 0.4686, 0.3586, 0.798], ["O", 0.7168, 0.9128, 0.7902], ["Sc", 0.0859, 0.2951, 0.872], ["Sc", 0.512, 0.1523, 0.7036], ["O", 0.8249, 0.5096, 0.9044], ["Sc", 0.8641, 0.3892, 0.8706], ["Hf", 0.4916, 0.6978, 0.7084], ["O", 0.5007, 0.509, 0.6796], ["Sc", 0.6759, 0.5051, 0.703], ["O", 0.3455, 0.6875, 0.6774], ["Sc", 0.3517, 0.2047, 0.7623], ["Hf", 0.5118, 0.786, 0.8064], ["O", 0.3117, 0.1385, 0.9593], ["Sc", 0.1742, 0.6904, 0.6933], ["Sc", 0.1553, 0.8601, 0.8756], ["O", 0.9921, 0.4965, 0.9576], ["O", 0.6806, 0.1893, 0.7321], ["Sc", 0.1889, 0.5385, 0.7596], ["O", 0.9107, 0.267, 0.8987], ["O", 0.9921, 0.3432, 0.732], ["O", 0.6728, 0.6773, 0.7287], ["O", 0.8191, 0.6745, 0.6771], ["O", 0.1484, 0.1761, 0.9024], ["O", 0.9999, 0.0091, 0.679], ["Sc", 0.6239, 0.5312, 0.7699], ["O", 0.8129, 0.477, 0.7273], ["O", 0.4129, 0.6422, 0.8433], ["Sc", 0.8056, 0.8249, 0.9327], ["O", 0.8145, 0.6494, 0.9571], ["O", 0.1647, 0.8539, 0.6777], ["O", 0.0093, 0.5182, 0.6762], ["O", 0.3077, 0.0493, 0.7908], ["Sc", 0.7649, 0.0826, 0.8241], ["Sc", 0.992, 0.6632, 0.9325], ["O", 0.464, 0.1889, 0.8508], ["O", 0.8308, 0.1865, 0.7837], ["O", 0.9668, 0.1812, 0.8354], ["O", 0.1654, 0.3175, 0.6791], ["O", 0.5037, 0.3658, 0.7341], ["O", 0.5973, 0.9207, 0.8456], ["O", 0.8452, 0.1782, 0.9583], ["O", 0.6685, 0.6478, 0.9052], ["O", 0.8228, 0.6932, 0.7842], ["O", 0.4876, 0.3189, 0.9068], ["Hf", 0.8349, 0.8407, 0.7009], ["O", 0.9872, 0.8733, 0.7306], ["Sc", 0.3504, 0.5345, 0.9352], ["Sc", 0.8645, 0.8806, 0.7674], ["Sc", 0.8222, 0.6726, 0.8695], ["O", 0.1561, 0.7044, 0.9046], ["O", 0.5122, 0.8449, 0.7353], ["O", 0.4875, 0.9866, 0.9577], ["Sc", 0.6186, 0.3264, 0.8242], ["Hf", 0.0138, 0.3463, 0.9378], ["O", 0.2045, 0.7117, 0.7363], ["Hf", 0.3111, 0.8752, 0.7684], ["O", 0.0062, 0.5033, 0.7836], ["O", 0.3401, 0.1761, 0.6809], ["O", 0.3166, 0.8448, 0.8586]]}, "structure_after_r2scan": {"lattice_angstrom": [[9.567, 5.524, 0.0], [-9.567, 5.524, 0.0], [0.0, 0.0, 44.095]], "sites_fractional": [["Ga", 0.0037, 0.5025, 0.6342], ["Ga", 0.17, 0.8413, 0.6357], ["Ga", 0.0036, 0.0038, 0.6359], ["Ga", 0.1675, 0.3332, 0.6375], ["Ga", 0.3394, 0.6703, 0.6354], ["Ga", 0.3366, 0.1684, 0.6383], ["Ga", 0.5023, 0.5025, 0.637], ["Ga", 0.6669, 0.8335, 0.6362], ["Ga", 0.5025, 0.0017, 0.6367], ["Ga", 0.6672, 0.3323, 0.6351], ["Ga", 0.8344, 0.6672, 0.6351], ["Ga", 0.8372, 0.1682, 0.6364], ["N", 0.1717, 0.6727, 0.622], ["N", 0.3367, 0.0046, 0.6216], ["N", 0.1705, 0.1681, 0.6221], ["N", 0.3344, 0.5003, 0.6224], ["N", 0.5037, 0.8363, 0.6213], ["N", 0.5011, 0.3351, 0.6224], ["N", 0.667, 0.6671, 0.6213], ["N", 0.835, 0.0005, 0.6222], ["N", 0.6711, 0.1682, 0.6215], ["N", 0.8346, 0.5007, 0.6213], ["N", 0.0007, 0.8355, 0.6216], ["N", 0.0042, 0.3353, 0.6213], ["Ga", 0.1678, 0.668, 0.5775], ["Ga", 0.3341, 0.0013, 0.5777], ["Ga", 0.1678, 0.1671, 0.5779], ["Ga", 0.3333, 0.4996, 0.5779], ["Ga", 0.5008, 0.8342, 0.5774], ["Ga", 0.4995, 0.3333, 0.5779], ["Ga", 0.6662, 0.6665, 0.5774], ["Ga", 0.8334, 0.0001, 0.5777], ["Ga", 0.6673, 0.1666, 0.5775], ["Ga", 0.8331, 0.5, 0.5772], ["Ga", 0.0001, 0.8338, 0.5774], ["Ga", 0.0008, 0.3332, 0.5774], ["N", 0.0, 0.5, 0.5629], ["N", 0.1667, 0.8333, 0.5629], ["N", 0.0, 0.0, 0.5629], ["N", 0.1667, 0.3333, 0.5629], ["N", 0.3333, 0.6667, 0.5629], ["N", 0.3333, 0.1667, 0.5629], ["N", 0.5, 0.5, 0.5629], ["N", 0.6667, 0.8333, 0.5629], ["N", 0.5, 0.0, 0.5629], ["N", 0.6667, 0.3333, 0.5629], ["N", 0.8333, 0.6667, 0.5629], ["N", 0.8333, 0.1667, 0.5629], ["Ga", 0.0, 0.5, 0.5185], ["Ga", 0.1667, 0.8333, 0.5185], ["Ga", 0.0, 0.0, 0.5185], ["Ga", 0.1667, 0.3333, 0.5185], ["Ga", 0.3333, 0.6667, 0.5185], ["Ga", 0.3333, 0.1667, 0.5185], ["Ga", 0.5, 0.5, 0.5185], ["Ga", 0.6667, 0.8333, 0.5185], ["Ga", 0.5, 0.0, 0.5185], ["Ga", 0.6667, 0.3333, 0.5185], ["Ga", 0.8333, 0.6667, 0.5185], ["Ga", 0.8333, 0.1667, 0.5185], ["N", 0.1667, 0.6667, 0.504], ["N", 0.3333, 1.0, 0.504], ["N", 0.1667, 0.1667, 0.504], ["N", 0.3333, 0.5, 0.504], ["N", 0.5, 0.8333, 0.504], ["N", 0.5, 0.3333, 0.504], ["N", 0.6667, 0.6667, 0.504], ["N", 0.8333, 1.0, 0.504], ["N", 0.6667, 0.1667, 0.504], ["N", 0.8333, 0.5, 0.504], ["N", 0.0, 0.8333, 0.504], ["N", 1.0, 0.3333, 0.504], ["Ga", 0.1667, 0.6667, 0.4596], ["Ga", 0.3333, 1.0, 0.4596], ["Ga", 0.1667, 0.1667, 0.4596], ["Ga", 0.3333, 0.5, 0.4596], ["Ga", 0.5, 0.8333, 0.4596], ["Ga", 0.5, 0.3333, 0.4596], ["Ga", 0.6667, 0.6667, 0.4596], ["Ga", 0.8333, 1.0, 0.4596], ["Ga", 0.6667, 0.1667, 0.4596], ["Ga", 0.8333, 0.5, 0.4596], ["Ga", 0.0, 0.8333, 0.4596], ["Ga", 1.0, 0.3333, 0.4596], ["N", 0.0, 0.5, 0.4451], ["N", 0.1667, 0.8333, 0.4451], ["N", 0.0, 0.0, 0.4451], ["N", 0.1667, 0.3333, 0.4451], ["N", 0.3333, 0.6667, 0.4451], ["N", 0.3333, 0.1667, 0.4451], ["N", 0.5, 0.5, 0.4451], ["N", 0.6667, 0.8333, 0.4451], ["N", 0.5, 0.0, 0.4451], ["N", 0.6667, 0.3333, 0.4451], ["N", 0.8333, 0.6667, 0.4451], ["N", 0.8333, 0.1667, 0.4451], ["Ga", 0.0, 0.5, 0.4007], ["Ga", 0.1667, 0.8333, 0.4007], ["Ga", 0.0, 0.0, 0.4007], ["Ga", 0.1667, 0.3333, 0.4007], ["Ga", 0.3333, 0.6667, 0.4007], ["Ga", 0.3333, 0.1667, 0.4007], ["Ga", 0.5, 0.5, 0.4007], ["Ga", 0.6667, 0.8333, 0.4007], ["Ga", 0.5, 0.0, 0.4007], ["Ga", 0.6667, 0.3333, 0.4007], ["Ga", 0.8333, 0.6667, 0.4007], ["Ga", 0.8333, 0.1667, 0.4007], ["N", 0.1667, 0.6667, 0.3862], ["N", 0.3333, 1.0, 0.3862], ["N", 0.1667, 0.1667, 0.3862], ["N", 0.3333, 0.5, 0.3862], ["N", 0.5, 0.8333, 0.3862], ["N", 0.5, 0.3333, 0.3862], ["N", 0.6667, 0.6667, 0.3862], ["N", 0.8333, 1.0, 0.3862], ["N", 0.6667, 0.1667, 0.3862], ["N", 0.8333, 0.5, 0.3862], ["N", 0.0, 0.8333, 0.3862], ["N", 1.0, 0.3333, 0.3862], ["H", 0.3333, 1.0, 0.363], ["H", 0.1667, 0.1667, 0.363], ["H", 0.3333, 0.5, 0.363], ["H", 0.5, 0.8333, 0.363], ["H", 0.6667, 0.6667, 0.363], ["H", 0.6667, 0.1667, 0.363], ["H", 0.8333, 0.5, 0.363], ["H", 0.0, 0.8333, 0.363], ["H", 1.0, 0.3333, 0.363], ["Ga", 0.9984, 0.4993, 0.0004], ["Ga", 0.1649, 0.8316, 0.9995], ["Ga", 0.9939, 0.9953, 0.9999], ["Ga", 0.1688, 0.3334, 0.0015], ["Ga", 0.3303, 0.6646, 0.0026], ["Ga", 0.3292, 0.1629, 0.0002], ["Ga", 0.4997, 0.4989, 0.9993], ["Ga", 0.6645, 0.8343, 0.0], ["Ga", 0.496, 0.9952, 0.0], ["Ga", 0.6619, 0.3288, 0.9991], ["Ga", 0.8298, 0.6636, 0.9997], ["Ga", 0.8337, 0.1651, 0.0005], ["N", 0.1627, 0.6647, 0.0152], ["N", 0.3311, 0.9968, 0.0148], ["N", 0.1623, 0.1629, 0.0144], ["N", 0.3355, 0.4996, 0.0153], ["N", 0.4982, 0.8318, 0.0152], ["N", 0.4968, 0.3312, 0.0142], ["N", 0.6654, 0.6665, 0.014], ["N", 0.8318, 0.9996, 0.0152], ["N", 0.6647, 0.1639, 0.0137], ["N", 0.8293, 0.496, 0.0137], ["N", 0.9972, 0.8294, 0.0142], ["N", 0.9997, 0.3335, 0.0146], ["Ga", 0.1658, 0.6667, 0.0591], ["Ga", 0.333, 0.9993, 0.0588], ["Ga", 0.166, 0.1658, 0.0587], ["Ga", 0.3343, 0.5, 0.0592], ["Ga", 0.5004, 0.8338, 0.0591], ["Ga", 0.4996, 0.3332, 0.0585], ["Ga", 0.6665, 0.6668, 0.0585], ["Ga", 0.8334, 0.0, 0.059], ["Ga", 0.6663, 0.1664, 0.0584], ["Ga", 0.8326, 0.4995, 0.0584], ["Ga", 0.9998, 0.8327, 0.0585], ["Ga", 0.9999, 0.3335, 0.0589], ["N", 0.0, 0.5, 0.0734], ["N", 0.1667, 0.8333, 0.0734], ["N", 0.0, 0.0, 0.0734], ["N", 0.1667, 0.3333, 0.0734], ["N", 0.3333, 0.6667, 0.0734], ["N", 0.3333, 0.1667, 0.0734], ["N", 0.5, 0.5, 0.0734], ["N", 0.6667, 0.8333, 0.0734], ["N", 0.5, 0.0, 0.0734], ["N", 0.6667, 0.3333, 0.0734], ["N", 0.8333, 0.6667, 0.0734], ["N", 0.8333, 0.1667, 0.0734], ["Ga", 0.0, 0.5, 0.1178], ["Ga", 0.1667, 0.8333, 0.1178], ["Ga", 0.0, 0.0, 0.1178], ["Ga", 0.1667, 0.3333, 0.1178], ["Ga", 0.3333, 0.6667, 0.1178], ["Ga", 0.3333, 0.1667, 0.1178], ["Ga", 0.5, 0.5, 0.1178], ["Ga", 0.6667, 0.8333, 0.1178], ["Ga", 0.5, 0.0, 0.1178], ["Ga", 0.6667, 0.3333, 0.1178], ["Ga", 0.8333, 0.6667, 0.1178], ["Ga", 0.8333, 0.1667, 0.1178], ["N", 0.1667, 0.6667, 0.1323], ["N", 0.3333, 1.0, 0.1323], ["N", 0.1667, 0.1667, 0.1323], ["N", 0.3333, 0.5, 0.1323], ["N", 0.5, 0.8333, 0.1323], ["N", 0.5, 0.3333, 0.1323], ["N", 0.6667, 0.6667, 0.1323], ["N", 0.8333, 1.0, 0.1323], ["N", 0.6667, 0.1667, 0.1323], ["N", 0.8333, 0.5, 0.1323], ["N", 0.0, 0.8333, 0.1323], ["N", 1.0, 0.3333, 0.1323], ["Ga", 0.1667, 0.6667, 0.1767], ["Ga", 0.3333, 1.0, 0.1767], ["Ga", 0.1667, 0.1667, 0.1767], ["Ga", 0.3333, 0.5, 0.1767], ["Ga", 0.5, 0.8333, 0.1767], ["Ga", 0.5, 0.3333, 0.1767], ["Ga", 0.6667, 0.6667, 0.1767], ["Ga", 0.8333, 1.0, 0.1767], ["Ga", 0.6667, 0.1667, 0.1767], ["Ga", 0.8333, 0.5, 0.1767], ["Ga", 0.0, 0.8333, 0.1767], ["Ga", 1.0, 0.3333, 0.1767], ["N", 0.0, 0.5, 0.1912], ["N", 0.1667, 0.8333, 0.1912], ["N", 0.0, 0.0, 0.1912], ["N", 0.1667, 0.3333, 0.1912], ["N", 0.3333, 0.6667, 0.1912], ["N", 0.3333, 0.1667, 0.1912], ["N", 0.5, 0.5, 0.1912], ["N", 0.6667, 0.8333, 0.1912], ["N", 0.5, 0.0, 0.1912], ["N", 0.6667, 0.3333, 0.1912], ["N", 0.8333, 0.6667, 0.1912], ["N", 0.8333, 0.1667, 0.1912], ["Ga", 0.0, 0.5, 0.2356], ["Ga", 0.1667, 0.8333, 0.2356], ["Ga", 0.0, 0.0, 0.2356], ["Ga", 0.1667, 0.3333, 0.2356], ["Ga", 0.3333, 0.6667, 0.2356], ["Ga", 0.3333, 0.1667, 0.2356], ["Ga", 0.5, 0.5, 0.2356], ["Ga", 0.6667, 0.8333, 0.2356], ["Ga", 0.5, 0.0, 0.2356], ["Ga", 0.6667, 0.3333, 0.2356], ["Ga", 0.8333, 0.6667, 0.2356], ["Ga", 0.8333, 0.1667, 0.2356], ["N", 0.1667, 0.6667, 0.2501], ["N", 0.3333, 1.0, 0.2501], ["N", 0.1667, 0.1667, 0.2501], ["N", 0.3333, 0.5, 0.2501], ["N", 0.5, 0.8333, 0.2501], ["N", 0.5, 0.3333, 0.2501], ["N", 0.6667, 0.6667, 0.2501], ["N", 0.8333, 1.0, 0.2501], ["N", 0.6667, 0.1667, 0.2501], ["N", 0.8333, 0.5, 0.2501], ["N", 0.0, 0.8333, 0.2501], ["N", 1.0, 0.3333, 0.2501], ["H", 0.3333, 1.0, 0.2732], ["H", 0.1667, 0.1667, 0.2732], ["H", 0.3333, 0.5, 0.2732], ["H", 0.5, 0.8333, 0.2732], ["H", 0.6667, 0.6667, 0.2732], ["H", 0.6667, 0.1667, 0.2732], ["H", 0.8333, 0.5, 0.2732], ["H", 0.0, 0.8333, 0.2732], ["H", 1.0, 0.3333, 0.2732], ["O", 0.0063, 0.7493, 0.8423], ["Sc", 0.691, 0.0221, 0.9316], ["Sc", 0.1441, 0.0299, 0.9321], ["O", 0.8663, 0.1888, 0.6777], ["Sc", 0.4754, 0.1481, 0.9328], ["O", 0.6356, 0.3192, 0.9572], ["O", 0.18, 0.3572, 0.9601], ["Sc", 0.0335, 0.212, 0.792], ["O", 0.6643, 0.8169, 0.6781], ["O", 0.182, 0.0267, 0.8529], ["O", 0.2847, 0.3369, 0.8535], ["O", 0.84, 0.9912, 0.7314], ["Hf", 0.3198, 0.1992, 0.8755], ["Sc", 0.1732, 0.9997, 0.7072], ["Sc", 0.6006, 0.7633, 0.8757], ["O", 0.5294, 0.6142, 0.7898], ["O", 0.7904, 0.4926, 0.8429], ["Sc", 0.5052, 0.0265, 0.8612], ["O", 0.5168, 0.9614, 0.7877], ["O", 0.3406, 0.5183, 0.7289], ["O", 0.4183, 0.7101, 0.9056], ["O", 0.977, 0.9702, 0.9585], ["Sc", 0.6776, 0.0126, 0.7526], ["Sc", 0.3288, 0.8083, 0.9333], ["O", 0.2133, 0.3856, 0.7882], ["O", 0.1881, 0.4512, 0.906], ["O", 0.7156, 0.2128, 0.8426], ["Sc", 0.3769, 0.4598, 0.8159], ["O", 0.6703, 0.3328, 0.6777], ["O", 0.2978, 0.0207, 0.9054], ["O", 0.5058, 0.0146, 0.6771], ["Sc", 0.2561, 0.6318, 0.8717], ["O", 0.3249, 0.6986, 0.7875], ["O", 0.0624, 0.4687, 0.8566], ["O", 0.5716, 0.0685, 0.9038], ["Sc", 0.8389, 0.3479, 0.761], ["O", 0.5036, 0.5044, 0.9568], ["O", 0.7141, 0.7273, 0.8478], ["O", 0.6767, 0.8586, 0.9589], ["O", 0.7375, 0.4197, 0.787], ["Hf", 0.9373, 0.6099, 0.8042], ["O", 0.1218, 0.7822, 0.7891], ["O", 0.9814, 0.8174, 0.9061], ["O", 0.3455, 0.03, 0.7342], ["O", 0.1612, 0.8172, 0.9575], ["O", 0.0331, 0.0295, 0.7893], ["Sc", 0.0035, 0.1825, 0.7069], ["Hf", 0.6462, 0.477, 0.9295], ["O", 0.1986, 0.1823, 0.7323], ["Sc", 0.8555, 0.3499, 0.6983], ["O", 0.3224, 0.6636, 0.961], ["Sc", 0.1304, 0.945, 0.8121], ["Sc", 0.3357, 0.3524, 0.7051], ["O", 0.7487, 0.924, 0.9028], ["O", 0.4735, 0.3535, 0.7977], ["O", 0.7228, 0.9078, 0.7901], ["Sc", 0.0891, 0.2891, 0.8719], ["Sc", 0.5153, 0.1487, 0.704], ["O", 0.8264, 0.5076, 0.9039], ["Sc", 0.8659, 0.3843, 0.8702], ["Hf", 0.4949, 0.6899, 0.7082], ["O", 0.503, 0.5047, 0.6797], ["Sc", 0.6801, 0.4991, 0.7031], ["O", 0.3471, 0.6815, 0.6776], ["Sc", 0.354, 0.1987, 0.7624], ["Hf", 0.5181, 0.7807, 0.8062], ["O", 0.3144, 0.1368, 0.9591], ["Sc", 0.1757, 0.6843, 0.6938], ["Sc", 0.1566, 0.8559, 0.8757], ["O", 0.9948, 0.4945, 0.9572], ["O", 0.6856, 0.1831, 0.7316], ["Sc", 0.1962, 0.5347, 0.7602], ["O", 0.914, 0.2646, 0.8983], ["O", 0.994, 0.3369, 0.7314], ["O", 0.6768, 0.6696, 0.7287], ["O", 0.8218, 0.6687, 0.677], ["O", 0.1501, 0.1712, 0.9023], ["O", 0.0023, 0.0022, 0.6789], ["Sc", 0.6292, 0.5256, 0.7699], ["O", 0.8163, 0.4705, 0.7272], ["O", 0.4156, 0.6374, 0.8433], ["Sc", 0.8081, 0.8231, 0.9323], ["O", 0.8165, 0.6477, 0.9569], ["O", 0.1681, 0.8486, 0.6779], ["O", 0.0114, 0.5127, 0.676], ["O", 0.3129, 0.0435, 0.7911], ["Sc", 0.7695, 0.0778, 0.8236], ["Sc", 0.9935, 0.6607, 0.9322], ["O", 0.4674, 0.1847, 0.8509], ["O", 0.8372, 0.1798, 0.7832], ["O", 0.9716, 0.1776, 0.8353], ["O", 0.1686, 0.3122, 0.679], ["O", 0.5069, 0.357, 0.7336], ["O", 0.6013, 0.9163, 0.8453], ["O", 0.85, 0.1769, 0.9582], ["O", 0.67, 0.6456, 0.905], ["O", 0.8283, 0.6868, 0.7841], ["O", 0.4902, 0.317, 0.9065], ["Hf", 0.8383, 0.8341, 0.7012], ["O", 0.9916, 0.8664, 0.7305], ["Sc", 0.3526, 0.5344, 0.9349], ["Sc", 0.8702, 0.8753, 0.7677], ["Sc", 0.8235, 0.6672, 0.8691], ["O", 0.1573, 0.6999, 0.9045], ["O", 0.5186, 0.8371, 0.7353], ["O", 0.4899, 0.9857, 0.9575], ["Sc", 0.6222, 0.3206, 0.8238], ["Hf", 0.0171, 0.345, 0.9372], ["O", 0.2109, 0.7074, 0.7366], ["Hf", 0.316, 0.8701, 0.7687], ["O", 0.0119, 0.4973, 0.7832], ["O", 0.342, 0.1717, 0.6809], ["O", 0.3188, 0.8411, 0.8586]]}, "definitions": "The barrier for holes is the channel's valence edge less the insulator's, and that for electrons is the insulator's conduction edge less the channel's. By our own rule, the glass's valence edge passes over one filled level for every 20 anions, which in oxides usually puts it 0.2 to 0.7 eV under the highest, and with nitrogen can put it further. Its conduction edge passes over up to as many empty levels that are spread over fewer than ten atoms.", "run_times": ["r²SCAN and HSE06 on the channel's crystal (4 atoms): 11 s on 16 vCPUs (Intel Xeon).", "melt, quench and vibrations of the glass with PET-MAD, 6 runs (104 atoms): 899 to 1,171 s each on 4 vCPUs (Intel Xeon).", "r²SCAN relaxation of the glass in the DFT code, 6 runs (104 atoms): 169 to 584 s each on 16 vCPUs (AMD EPYC, Intel Xeon).", "levels of the glass in the DFT code, once with HSE06 and twice with dielectric-dependent PBE0, 6 runs (104 atoms): 291 to 599 s each on 16 vCPUs (AMD EPYC, Intel Xeon).", "melt and quench of the insulator on the channel with PET-MAD, 10 runs (281 atoms): 545 to 2,305 s each on 16 vCPUs (AMD EPYC, Intel Xeon).", "r²SCAN relaxation of the stack in the DFT code, 10 runs (371 atoms): 350 to 603 s each on 16 vCPUs (AMD EPYC, Intel Xeon)."]}